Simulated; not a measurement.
{"formula": "HoAu", "space_group": "Pm-3m", "property": "surface energy and work function", "of": {"face": "(1 1 0)", "termination": "HoAu, with HoAu at 2.51 Å beneath it as cut"}, "method": {"name": "r²SCAN on a slab", "program": "our DFT code", "known_error": "In our r²SCAN tests, work functions were 0.2 eV too low on average and up to 0.7 (37 faces of 16 crystals), and five elements' mean surface energies within 21% of measurement; compounds' are untested."}, "notes": ["The surface stress is rough: in our test on one face of a metal, it went from 0.8 to 1.9 N/m with the mesh and the thickness.", "The cut breaks 22.4 Ho–Au (3.08 Å), 11.2 Au–Au (3.55 Å) and 11.2 Ho–Ho (3.55 Å) bonds per nm², for the two new faces together.", "The slab is bare and stoichiometric. A learned potential (PET-OMat) chose its cut and starting positions, from which r²SCAN relaxed it. A reconstruction may have been missed, and no other thickness was tried.", "The values leave out spin–orbit coupling.", "The remaining notes are on the crystal's structure and ground state.", "A real form can lie above another if it is made at high pressure or temperature. DFT can also misrank two forms, as r²SCAN puts rutile above anatase, and hcp Co above bcc.", "Ho is calculated as trivalent, with its 4f electrons held in the core, so their moment and levels are left out. Its PAW file is pslibrary's, regenerated with an added f projector that was set by agreement with VASP.", "The ground state's values with spin–orbit coupling are our DFT code's without it, plus the changes that VASP finds in r²SCAN, since our DFT code can't add it with our PAW files that hold 4f electrons in the core."], "structure": {"cell": {"a": 3.553}, "sites": [["Ho", "1a", 0, 0, 0], ["Au", "1b", 0.5, 0.5, 0.5]], "relaxed_in": "r²SCAN", "starting_structure": "a measured one from the Crystallography Open Database", "slab": {"atoms": 12, "thickness_A": 15.1, "surface_cell": {"a": 3.55, "b": 5.02, "gamma": 90.0}}}, "values": {"surface_energy_J_per_m2": 1.1, "work_function_eV": 3.39, "tensile_surface_stress_averaged_over_directions_N_per_m": 1.8, "outer_atoms_move_out_from_slab_middle_A": {"Ho": 0.05, "Au": -0.22}}, "ground_state": {"method": "r²SCAN", "program": "our DFT code", "energy_above_hull_meV_per_atom": 36, "magnetic_order_without_4f_moments": "none"}, "notes_on_the_results": {"notes": ["The remaining notes are on the crystal's structure and ground state.", "The crystal lies 36 meV per atom above another structure of this formula, one from the Materials Project in space group Cmcm."]}, "run_times": {"this_property": ["The learned potential PET-OMat, first guess at the structure, which DFT may not use (2 atoms): 10 s on 4 vCPUs (AMD EPYC).", "The learned potential PET-OMat, screening and relaxations of candidate slabs, 3 runs (at most 112 atoms): from 21 s (1 face) to 50 s (7 faces) on 16 vCPUs, summing to 95 s.", "Our DFT code, r²SCAN relaxation in a fixed cell, 4 runs (cell with vacuum): from 12 s (16 atoms, 64 k-points, 4 steps) to 39 s (32 atoms, 40 k-points, 5 steps) on 16 vCPUs, summing to 86 s.", "Our DFT code, r²SCAN relaxation in a fixed cell (8 atoms, 121 k-points, cell with vacuum, 4 steps): 71 s on 4 vCPUs (Intel Xeon).", "Our DFT code, r²SCAN single point, 4 runs (cell with vacuum): from 10 s (16 atoms, 121 k-points) to 1.8 min (32 atoms, 77 k-points) on 16 vCPUs, summing to 3.1 min.", "Our DFT code, r²SCAN single point, 6 runs: from 34 s (4 atoms, 2,299 k-points) to 3.3 min (4 atoms, 2,464 k-points) on 4 vCPUs (Intel Xeon), summing to 8.7 min.", "Together these used 2.3 vCPU-hours.", "These runs were for 5 cuts of its faces together."]}}